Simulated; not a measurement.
{"series": "Hf(MeCp)* → Hf(cyclo[C(CH2)CHCHCHCH])* + H* (MeCp is methylcyclopentadienyl, C6H7), on the clean faces of conductors", "what_changes": "the face", "about": "These values are gathered from the members' own records, and the series may have further members that aren't given here. A pair of members is compared in the methods that have both. The methods disagree on it if two put it in opposite orders, each by more than any stated margin, and it's otherwise too close to tell if one is within that margin. Signs are counted likewise. A percentage is null where the mean size is within the margin. Agreement between methods doesn't show that they're right.", "quantities": [{"quantity": "the reaction's energy, in eV", "methods_and_checks": ["Plane-wave PAW DFT. rev-vdW-DF2 made the structures and vibrations, from starts that learned potentials proposed, and r²SCAN+rVV10, optB88-vdW and RPBE are single points on those structures. optB88-vdW is close kin to rev-vdW-DF2, so their agreement shows little, and RPBE has no dispersion, so it binds large fragments too weakly. A star marks what is adsorbed. Each fragment is alone in its cell on a clean face, where a film that grows is crowded and rough. Energies are electronic, with no zero-point energy unless they say so. Against 9 binding energies of H, O and small molecules on Ru, Rh and Ir, derived from measurements, the mean absolute error was 0.33 eV (29% of the mean size) in rev-vdW-DF2, 0.49 (43%) in r²SCAN+rVV10, 0.33 (29%) in optB88-vdW and 0.29 (25%) in RPBE. In rev-vdW-DF2, all of them were too strong. RPBE's error is mostly that of NH₃ and two alkanes, which it binds too weakly or not at all. In rev-vdW-DF2, 7 differences between them of over 0.2 eV (0.61 on average) were 25% off, and 100% had the right sign. So rev-vdW-DF2 missed our pass mark (0.2 eV and 25%, with differences under 50% off and 85% right in sign). Trends between faces are barely tested. No measured case had a halogen, a precursor or a large ligand, or was on Mo or a compound. In all 26 whole reactions that were checked against tabulated enthalpies (of metal halides, carbonyls and RuO₄), all four methods put the way from the gaseous precursor to the film too far uphill, by a mean 1.6 to 1.9 eV a molecule (47% to 57% of the mean size). Their spread doesn't show this error, and how it's shared among the steps is unknown."], "members": [{"member": "HfN(100)", "rev-vdW-DF2": -0.35, "r²SCAN+rVV10": -0.5, "optB88-vdW": -0.42, "RPBE": -0.13}, {"member": "HfSi(210)", "rev-vdW-DF2": 0.05, "r²SCAN+rVV10": -0.01, "optB88-vdW": 0.08, "RPBE": 0.21}], "agreement": {"margin": 0.05, "all methods but RPBE": {"on_each_member's_sign": {"agree": 1, "disagree": 0, "too_close_to_tell": 1}, "on_each_pair's_order": {"agree": 1, "disagree": 0}}, "all methods": {"on_each_member's_sign": {"agree": 1, "disagree": 0, "too_close_to_tell": 1}, "on_each_pair's_order": {"agree": 1, "disagree": 0}}, "r²SCAN+rVV10 against rev-vdW-DF2": {"on_each_member's_sign": {"agree": 1, "disagree": 0, "too_close_to_tell": 1}, "on_each_pair's_order": {"agree": 1, "disagree": 0}, "mean_difference": -0.105, "mean_absolute_difference_as_percent_of_the_mean_size": 52.5, "mean_absolute_difference_in_changes_between_members_as_percent_of_their_mean_size": 22.5}, "optB88-vdW against rev-vdW-DF2": {"on_each_member's_sign": {"agree": 1, "disagree": 0, "too_close_to_tell": 1}, "on_each_pair's_order": {"agree": 1, "disagree": 0}, "mean_difference": -0.02, "mean_absolute_difference_as_percent_of_the_mean_size": 25.0, "mean_absolute_difference_in_changes_between_members_as_percent_of_their_mean_size": 25.0}, "RPBE against rev-vdW-DF2": {"on_each_member's_sign": {"agree": 1, "disagree": 0, "too_close_to_tell": 1}, "on_each_pair's_order": {"agree": 1, "disagree": 0}, "mean_difference": 0.19, "mean_absolute_difference_as_percent_of_the_mean_size": 95.0, "mean_absolute_difference_in_changes_between_members_as_percent_of_their_mean_size": 15.0}}}, {"quantity": "the barrier, as the rise from the reactants to the highest of them, the top and the products, in eV", "methods_and_checks": ["Plane-wave PAW DFT. rev-vdW-DF2 made the structures and vibrations, from starts that learned potentials proposed, and r²SCAN+rVV10, optB88-vdW and RPBE are single points on those structures. optB88-vdW is close kin to rev-vdW-DF2, so their agreement shows little, and RPBE has no dispersion, so it binds large fragments too weakly. A star marks what is adsorbed. Each fragment is alone in its cell on a clean face, where a film that grows is crowded and rough. Energies are electronic, with no zero-point energy unless they say so. Against 15 barriers of small molecules on Ru, Rh, Ir and NiAl, derived from measurements (three are those of functionals that match molecular beams, one of them RPBE), the mean absolute error was 0.41 eV (46% of the mean size) in rev-vdW-DF2, 0.50 (55%) in r²SCAN+rVV10, 0.35 (39%) in optB88-vdW and 0.16 (18%) in RPBE. On average rev-vdW-DF2 put the 7 from the gas 0.56 eV (77%) too low, the 5 splittings on the surface 0.29 eV (31%) too low and the 3 recombinations 0.28 eV (22%) too high. In rev-vdW-DF2, 29 differences between them of over 0.2 eV (0.87 on average) were 58% off, and 86% had the right sign. So rev-vdW-DF2 missed our pass mark (0.2 eV and 25%, with differences under 50% off and 85% right in sign). RPBE met it. Trends between faces are barely tested. No measured case had a halogen, a precursor or a large ligand, or was on Mo or a silicide. In all 26 whole reactions that were checked against tabulated enthalpies (of metal halides, carbonyls and RuO₄), all four methods put the way from the gaseous precursor to the film too far uphill, by a mean 1.6 to 1.9 eV a molecule (47% to 57% of the mean size). Their spread doesn't show this error, and how it's shared among the steps is unknown."], "members": [{"member": "HfN(100)", "rev-vdW-DF2": 0.79, "r²SCAN+rVV10": 0.92, "optB88-vdW": 0.84, "RPBE": 0.98}, {"member": "HfSi(210)", "rev-vdW-DF2": 0.71, "r²SCAN+rVV10": 0.73, "optB88-vdW": 0.77, "RPBE": 0.97}], "agreement": {"margin": 0.05, "all methods but RPBE": {"on_each_member's_sign": {"agree": 2, "disagree": 0}, "on_each_pair's_order": {"agree": 1, "disagree": 0}}, "all methods": {"on_each_member's_sign": {"agree": 2, "disagree": 0}, "on_each_pair's_order": {"agree": 0, "disagree": 0, "too_close_to_tell": 1}}, "r²SCAN+rVV10 against rev-vdW-DF2": {"on_each_member's_sign": {"agree": 2, "disagree": 0}, "on_each_pair's_order": {"agree": 1, "disagree": 0}, "mean_difference": 0.075, "mean_absolute_difference_as_percent_of_the_mean_size": 10.0, "mean_absolute_difference_in_changes_between_members_as_percent_of_their_mean_size": 137.5}, "optB88-vdW against rev-vdW-DF2": {"on_each_member's_sign": {"agree": 2, "disagree": 0}, "on_each_pair's_order": {"agree": 1, "disagree": 0}, "mean_difference": 0.055, "mean_absolute_difference_as_percent_of_the_mean_size": 7.3, "mean_absolute_difference_in_changes_between_members_as_percent_of_their_mean_size": 12.5}, "RPBE against rev-vdW-DF2": {"on_each_member's_sign": {"agree": 2, "disagree": 0}, "on_each_pair's_order": {"agree": 0, "disagree": 0, "too_close_to_tell": 1}, "mean_difference": 0.225, "mean_absolute_difference_as_percent_of_the_mean_size": 30.0, "mean_absolute_difference_in_changes_between_members_as_percent_of_their_mean_size": 87.5}}}]}